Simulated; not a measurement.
{"formula": "Ce2TiReN6", "space_group": "P2_1/c", "property": "optical response and colour of a metal", "method": {"name": "r²SCAN", "program": "dft", "known_error": "In our tests on 21 metals, its reflectance near 633 nm missed the measured one by 4 percentage points in the median, but by 19 to 28 in copper, TiN and AuAl₂, and in an earlier test by 38 in VN."}, "notes": ["The spectrum is that of independent particles, without local fields or spin–orbit coupling. The free electrons' damping isn't calculated, but taken as 0.1 eV. The transitions between bands are smeared by 0.1 eV, and their lifetimes, which would smooth peaks and dips, are left out.", "A reflectance is a flat surface's at normal incidence, and the colour is that of its mirror reflection in daylight. They and ε are means over polarisations. The film is free-standing and has that mean ε, and the sunlight is AM1.5G. The sphere is far smaller than the wavelength, and a value for a range is a mean over photon energy.", "Correlation, which makes the electrons of a narrow f band heavier, is left out, so the real plasma energies are probably lower. r²SCAN misplaces the f levels of Ce, so the transitions from or to them are unreliable.", "The lowest plasmon is taken as the first energy at which ε₁ rises through zero with an ε₂ under 2, or under 5 if that zero is sharp. The strongest peak of energy loss can lie far higher. Over 8 eV ε₁ often grazes zero, so the plasmon can be many eV wide, and another zero could have counted. Its energy hasn't been tested against measurement.", "The remaining notes are on the crystal's structure and ground state.", "r²SCAN leaves the 4f electron of trivalent Ce at the Fermi level, which can make an insulator a metal. A partly filled 4f shell has several states in r²SCAN, and a calculation can end in one that is up to 0.1 eV per atom above the lowest."], "structure": {"cell": {"a": 5.47, "b": 5.571, "c": 9.499, "beta": 125.05}, "sites": [["Ce", "4e", 0.2543, 0.0489, 0.7491], ["Ti", "2a", 0, 0, 0], ["Re", "2d", 0.5, 0, 0.5], ["N", "4e", 0.1712, 0.0196, 0.2529], ["N", "4e", 0.2449, 0.6959, 0.0418], ["N", "4e", 0.3481, 0.2036, 0.0438]], "relaxed_in": "r²SCAN", "starting_structure": "a calculated one from the Alexandria database"}, "values": {"unscreened_plasma_energy_of_free_electrons_eV": 2.59, "least_unscreened_plasma_energy_over_polarisations_eV": 2.32, "polarisation_of_plasmon_and_onset": "in the direction in which the crystal conducts best", "lowest_plasmon_eV": 13.9, "interband_onset_eV": null, "reflectance_percent": {"450 nm": 44, "550 nm": 47, "633 nm": 47, "650 nm": 47}, "permittivity_at_633_nm": {"ε1": 8.0, "ε2": 18}, "interband_ε2": {"0.5 eV": 16, "0.75 eV": 13, "1 eV": 11, "1.25 eV": 14, "1.5 eV": 17, "2 eV": 18, "3 eV": 11, "5 eV": 6.3}, "colour_CIELAB": {"L*": 74, "a*": -1, "b*": 4, "C*": 4}, "sunlight_absorbed_by_an_opaque_piece_percent": 55, "daylight_through_a_10_nm_film_percent": 26, "width_of_hyperbolic_range_eV": 0.0, "absorption_of_a_small_sphere_in_water_um2_per_um3": {"400 to 700 nm": 15, "700 to 1350 nm": 4.2}, "mean_interband_ε2_from_800_to_2500_nm": 14}, "ground_state": {"method": "r²SCAN", "program": "dft", "energy_above_hull_meV_per_atom": 55, "magnetic_order": "none"}, "notes_on_the_results": {"notes": ["The free electrons' plasma energy is 2.59 eV (2.8 at 5° from c, 2.6 along b and 2.3 nearly perpendicular to the bc plane). The plasmon is given for light polarised in the direction in which the crystal conducts best. That polarisation's ε₁ first rises through zero at 0.63 eV, but with an ε₂ of 17 that is too damped to count as a plasmon. The lowest zero that is sharp, or has little loss, is the plasmon at 13.90 eV.", "Up to 8 eV, the mean ε₂ of the transitions between bands has local peaks of 18 at 1.7 eV and 6.6 at 7.0 eV. For light polarised in the direction in which the crystal conducts best, the ε₂ of the transitions between bands is already over 1 at 0.3 eV, the lowest energy that is looked at, so no onset is given. A clear window, in which it stays under 1 just above the plasmon, is looked for only where the plasmon lies under 5 eV.", "At 633 nm, depending on the polarisation, the reflectance runs from 46 to 49%, a contrast of 2 points by the unrounded values.", "The absorption of a small sphere of it in water has no strong, clear peak between 0.5 and 5 eV, but rises to 59 μm² per μm³ by 5 eV. The sphere's plasmon needs ε₁ near −3.5 and a small ε₂.", "From 0.50 eV to 0.69 eV, ε₁ is negative for one polarisation and positive for another. But to count as hyperbolic it has to be larger in size than ε₂ in both, and no such range is 0.05 eV wide. Within that stretch it comes nearest at 0.57 eV, where ε is −6.0 + 21i along b and 5.0 + 19i at 46° from a."]}, "run_times": {"this_property": ["r²SCAN single point with independent-particle optics (20 atoms, 240 k-points, 60-point k-mesh for the optics, 229 bands, k·p interpolation between the k-points): 66 s on 16 vCPUs (Intel Xeon)."]}}